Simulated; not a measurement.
{"formula": "MgS", "space_group": "R3m", "property": "point defect", "of": {"defect": "Al on Mg's site", "site": ["Mg", "3a", 0, 0, 0.2217]}, "method": {"name": "r²SCAN supercell at one k-point, searched from several starting structures in PBEsol, corrected for its size, and set against HSE06's band edges", "program": "VASP 6.6.1, with our DFT code for the band edges and the permittivity, and pydefect 0.10.1 for the correction"}, "notes": ["Aligned by the mean electrostatic potential, HSE06's valence-band top lies 0.44 eV below r²SCAN's, and its conduction-band bottom 0.04 eV below r²SCAN's, whose gap is 4.13 eV with the supercell's settings. Unless it is said below, a deep level stays put while those edges move, so its depth changes by that edge's shift.", "The remaining notes are on the crystal's structure and ground state.", "The gap in r²SCAN is typically 20 to 30% too narrow, by our tests."], "caution": "Some of these results are doubtful; see the notes after them.", "values": {"host_band_gap_eV": 4.53, "stable_charges": [1, 0], "further_charges_may_be_stable": true, "transition_levels": [{"charges": "+1/0", "above_valence_band_eV": null, "below_conduction_band_eV": null}], "formation_energy_with_fermi_level_at_valence_band_top_eV": {"+1": -2.76, "0": null, "-1": 5.82}, "formation_energy_with_fermi_level_in_mid_gap_eV": -0.5, "growth_for_these_energies": {"favours_the_defect": "most", "chemical_potentials_from_elements_at_0_K_eV": {"Al": 0.0, "Mg": -1.13}, "in_equilibrium_with": ["elemental Al", "solid MgAl₂S₄ from the Materials Project"]}, "unpaired_electrons": {"+1": 0, "0": 1}}, "structure": {"cell": {"a": 4.019, "c": 29.198}, "sites": [["Mg", "3a", 0, 0, 0], ["Mg", "3a", 0, 0, 0.2217], ["Mg", "3a", 0, 0, 0.4442], ["S", "3a", 0, 0, 0.084], ["S", "3a", 0, 0, 0.306], ["S", "3a", 0, 0, 0.5282]], "relaxed_in": "r²SCAN", "starting_structure": "a calculated one from the Alexandria database"}, "ground_state": {"method": "r²SCAN", "program": "our DFT code", "energy_above_hull_meV_per_atom": 26, "magnetic_order": "none"}, "notes_on_the_results": {"notes": ["Charges from +1 to −1 were calculated, in a supercell of 48 atoms whose images lie 10.6 Å apart. There, at one mean-value k-point, away from Γ, VASP relaxed 14 defect structures with PBEsol, and then, with r²SCAN, the best at each charge that the defect held. A relaxation stops, often at its first step in the second functional, once it is predicted to gain under 4 meV more in the first or 8 meV in the second, and that gain is counted. One that runs out of steps may have up to 50 meV left. The size correction (after Kumagai and Oba) uses a static permittivity of 6.2 to 6.5 by axis. Of three sites it is on the one that is lowest at a charge of +1, by 0.02 and 0.02 eV in PBEsol. Its other charges were started only there, and on another site its levels may differ.", "It isn't known whether the defect can turn negative.", "At a charge of +1, it has 4 S at 2.29 Å, where Mg had 4 S at 2.45 Å. At a charge of 0 the defect has the localised electron. 31% of its orbital is on one Al, with 48% in all on three S nearby. The Al's 4 bonds to S, of 2.29 Å, lengthen by between 0.09 and 0.19 Å. The Al moves 0.39 Å relative to those neighbours.", "At a charge of −1 it or the atoms near it can rearrange, but the best such structure that was found misses being stable by 0.13 eV where it comes nearest: it has 3 S at 2.37 Å and 2 Mg at 2.87 Å, where Mg had 4 S at 2.45 Å (of which 1 S is now 3.62 Å away), and lies 1.2 Å off the site.", "The following capture's numbers are only for information, and aren't settled, since the energy of one of its two charges isn't. At a charge of 0 the defect can capture a hole from the valence-band top, which frees 3.92 eV. The atoms then move, by 3.9 amu^½ Å in mass-weighted distance, and give 1.35 eV to phonons, so the emission peaks at 2.57 eV. Of that relaxation, 0.19 eV is the correction for the cell's size, mostly for the ions' polarisation beyond it. The motion and its forces are only those within the cell. By the forces that set off that motion, the phonons' mean energy is 34 meV, and so the Huang–Rhys factor is 39. That makes the band 0.51 eV wide at half its height in the cold, and 0.66 eV at 300 K. The two states' parabolas cross 1.2 eV up, which is the classical barrier to capture without light. Any error in HSE06's gap passes into these energies.", "At a charge of 0 the electron is loosely trapped. In our tests such ones came out up to 1.1 eV deeper than in HSE06, so that charge's energy and levels aren't settled.", "These numbers aren't settled, and are only for information. With the Fermi level at the valence-band top, the formation energy came out at 1.16 eV at a charge of 0. A localised carrier's energy is from an orbital of the distorted cell without it, and moves with its band edge from r²SCAN to HSE06. Counted from the valence-band top, the runs put the level (+1/0) at 3.92 eV.", "With the Fermi level less than 2.76 eV above the valence-band top its energy is below zero, so it would form until it had pushed the Fermi level back.", "Only the nearest neighbours are listed, so longer bonds may be left out. HSE06 often makes so wide a gap too narrow, by a few tenths of an eV or, in the widest, by over 2 eV, so levels may lie further from one edge or both than is given, and one just inside the true gap may be missed. The edges' error also passes into the formation energies of charged states, and of those with a shallow or localised carrier.", "The remaining notes are on the crystal's structure and ground state.", "The crystal lies 26 meV per atom above another structure of this formula, a measured one (COD 9008672) in space group Fm-3m."], "on_the_method": {"known_error": "Twenty donors' levels were 0.15 eV from measured ones on average, but the seven deeper than 0.1 eV were 0.4 off and the worst 1.4; formation energies were 0.5 eV off for Schottky and Frenkel pairs, nearly all in halides, and a like calculation of neutral oxygen vacancies was 0.8 eV off."}}, "run_times": {"this_property": ["Our DFT code, r²SCAN single point (6 atoms, 100 k-points): 4 s on 4 vCPUs (AMD EPYC).", "Our DFT code, HSE06 single point with band energies (6 atoms, 49 k-points, bands at 1 k-point): 17 s on 16 vCPUs (AMD EPYC).", "Our DFT code, r²SCAN single point with band energies (6 atoms, 147 k-points, bands at 4 k-points): 5 s on 4 vCPUs (AMD EPYC).", "Our DFT code, r²SCAN DFPT Γ-point phonons, permittivity and Born charges with their ground state (6 atoms, 100 k-points, further k-points of its own for the field's response): 11 s on 16 vCPUs (AMD EPYC).", "pydefect, finite-size charge corrections, 21 runs: 2 to 3 s each on 4 vCPUs, summing to 47 s.", "Its runs, timed or not, include those on the perfect crystal, and any on an element, but not those behind its hull of competing phases."]}}